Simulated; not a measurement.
{"formula": "KO3", "space_group": "I4/mcm", "property": "dielectric response", "method": {"name": "r²SCAN finite displacements for the vibrations and the Born charges, by forces and Berry phases, and HSE06 perturbation theory for the electronic permittivity, at 0 K, in its magnetic order", "program": "dft", "known_error": "In our tests of this method on magnetic insulators in which HSE06 gave a value, most of them with a U, the electronic permittivity was typically 5% from the measured one (12 crystals, whose mean errors reached 10%), and the static one typically 7% (15, many measured at room temperature, whose mean errors reached 21%)."}, "notes": ["Perturbation theory here doesn't take r²SCAN with spin, so the electronic permittivity is HSE06's, on the same structure.", "The indices and the reflectance, at normal incidence, hold well below the gap and above the vibrations, and the polarisability is by Clausius and Mossotti's relation. A single permittivity is a mean over directions, and the single index and the reflectance follow from the mean electronic permittivity. The principal indices are listed lowest first, and the birefringence is their spread.", "Tensors have x along a and y in the plane of a and b, and a Born tensor is that of the atom at its site's listed position, with a row for each direction of the field. An element's sites are numbered in the structure's order.", "The listed frequencies are harmonic, at Γ and transverse, with each degenerate set given once. Stability away from Γ wasn't calculated.", "The remaining notes are on the crystal's structure and ground state.", "Where the moments lie on non-metals, the gap in r²SCAN can be far narrower than a hybrid functional's.", "r²SCAN can choose the wrong magnetic order, or give one to a crystal that really has none."], "values": {"static_permittivity": 4.71, "electronic_permittivity": 2.24, "ionic_permittivity": 2.47, "refractive_index": 1.5, "principal_refractive_indices": [1.361, 1.559, 1.559], "birefringence": 0.198, "reflectance_below_the_gap": 0.039, "electronic_polarisability_Å3_per_formula_unit": 4.57, "static_permittivity_tensor": [[5.1, 0, 0], [0, 5.1, 0], [0, 0, 3.94]], "electronic_permittivity_tensor": [[2.43, 0, 0], [0, 2.43, 0], [0, 0, 1.85]], "born_charges_e": [{"site": "K1", "mean": 1.3, "tensor": [[1.35, 0, 0], [0, 1.35, 0], [0, 0, 1.19]]}, {"site": "K2", "mean": 1.0, "tensor": [[0.91, 0, 0], [0, 0.91, 0], [0, 0, 1.18]]}, {"site": "O1", "mean": 0.6, "tensor": [[0.89, -0.99, 0], [-0.99, 0.89, 0], [0, 0, 0.02]]}, {"site": "O2", "mean": -0.87, "tensor": [[-1.15, 0.06, 0], [0.9, -0.87, 0], [0, 0, -0.6]]}], "infrared_active_frequencies_cm-1": [90, 105, 113, 125, 147, 182, 185, 645, 887, 1079], "permittivity_that_each_adds": [0.09, 0.05, 0.03, 1.12, 0.04, 0.58, 0.4, 0.01, 0.16, 0.0], "other_optical_frequencies_cm-1": [68, 70, 92, 93, 98, 108, 118, 126, 132, 132, 138, 166, 178, 180, 180, 192, 193, 648, 648, 870, 874, 1076, 1084], "highest_polar_longitudinal_frequency_cm-1": 1079}, "structure": {"cell": {"a": 8.614, "c": 7.066}, "sites": [["K", "4a", 0, 0, 0.25], ["K", "4b", 0, 0.5, 0.25], ["O", "8h", 0.22, 0.72, 0], ["O", "16k", 0.0665, 0.7507, 0]], "relaxed_in": "r²SCAN", "starting_structure": "a measured one from the Crystallography Open Database"}, "ground_state": {"method": "r²SCAN", "program": "dft", "energy_above_hull_meV_per_atom": 45, "magnetic_order": "antiferromagnetic"}, "notes_on_the_results": {"notes": ["Of the 2.47 that the ions add to the mean permittivity, 1.12 comes from the vibration at 125 cm⁻¹ (kinetic energy 50% O and 50% K), 0.58 from that at 182 cm⁻¹ (66% O and 34% K) and 0.40 from that at 185 cm⁻¹ (83% O and 17% K). The polar vibrations' mean frequency, weighted by what each adds and taken over inverse squares, is 147 cm⁻¹. That leaves out those under 105 cm⁻¹, which together add only 0.09.", "The lowest optical vibration's kinetic energy is 78% O and 22% K, and the highest one's 100% O.", "The structure's symmetry forbids piezoelectricity.", "For comparison, the crystal was relaxed again and calculated wholly in PBEsol. Its volume there is 0.3% larger. Its gap on the k-mesh is then 1.02 eV. That gives a mean electronic permittivity of 2.63 and a static one of 5.51, with the lowest vibration at 70 cm⁻¹. That relaxation, and any run in PBEsol with phonons or Berry phases, count in this record's times, but not in its values."]}, "run_times": {"this_property": ["r²SCAN finite-difference Γ-point phonons with their ground state (16 atoms, 4×4×4 k-mesh, spin-polarised): 8 s on one H100 GPU.", "r²SCAN single point with Berry-phase polarisation, 8 runs (16 atoms, 4×4×4 k-mesh, spin-polarised): 9 to 37 s each on 4 vCPUs (Intel Xeon), summing to 3.2 min.", "r²SCAN single point with Berry-phase polarisation, 4 runs (16 atoms, 4×4×4 k-mesh, spin-polarised): 5 to 12 s each on 16 vCPUs, summing to 33 s.", "HSE06 single point (16 atoms, 3×3×3 k-mesh, spin-polarised): 15 s on 16 vCPUs (AMD EPYC).", "HSE06 DFPT permittivity and Born charges with their ground state (16 atoms, 3×3×3 k-mesh, further k-points of its own for the field's response, spin-polarised): 1.9 min on 32 vCPUs (AMD EPYC).", "PBEsol single point, 2 runs (16 atoms, spin-polarised): 9 s (32 k-points) and 11 s (192 k-points) on 4 vCPUs.", "PBEsol relaxation (16 atoms, 32 k-points, spin-polarised, 6 steps): 9 s on 4 vCPUs (Intel Xeon 6975P-C).", "PBEsol single point with band energies, 3 runs (16 atoms, 192 k-points, spin-polarised): from 14 s (bands at 12 k-points) to 51 s (bands at 54 k-points) on 4 vCPUs, summing to 81 s.", "PBEsol DFPT Γ-point phonons, permittivity and Born charges with their ground state (16 atoms, 96 k-points, further k-points of its own for the field's response, spin-polarised): 6 s on one H100 GPU.", "Together these used 92 vCPU-minutes and 15 s of an H100."]}}